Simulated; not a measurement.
{"step": "HN(CH3)2* → N(CH3)2* + H*", "face": "Mo(111)", "about": "Part of a network of reactions for the thermal atomic layer deposition of Mo on itself. The slab was cut from the crystal at rev-vdW-DF2's lattice (a = 3.149 Å), and is 9.7 Å thick, with its lowest 50% of atoms held. In rev-vdW-DF2 its surface energy is 8% above that of the lowest face that was tried, (110). In rev-vdW-DF2's tests of this slab with Cl, CO and an adatom, a finer k-mesh than the energies' moved an energy of adsorption by up to 0.03 eV (1.5%), a wider cell (where the site was the same) by 0.010 eV (0.6%), and more held layers by 0.06 eV (3.7%), where the percentages are of those energies' mean size.", "method": "Plane-wave PAW DFT in our DFT code. rev-vdW-DF2 made the structures and vibrations, from starts that learned potentials proposed, and r²SCAN+rVV10, optB88-vdW and RPBE are single points on those structures. optB88-vdW is close kin to rev-vdW-DF2, so their agreement shows little, and RPBE has no dispersion, so it binds large fragments too weakly. A star marks what is adsorbed. Each fragment is alone in its cell on a clean face, where a film that grows is crowded and rough. Energies are electronic, with no zero-point energy unless they say so. The slab is Mo84, with its lowest 42 atoms held, in a cell of 1.20 nm² by 27.5 Å, with a dipole correction. Its k-mesh is 2×2 shifted for structures and 3×3 shifted for energies, which are extrapolated from a Gaussian smearing of 0.2 eV. Each energy had a search for lower electronic states. rev-vdW-DF2's also tested for a magnet, and the other methods have spin only where it found one. Wavenumbers are with the slab held still, so by the reduced mass the stretch of a bond to one of its atoms is too low, by up to about half where that atom is much the lighter. Reactants and products are each at their lowest found, and apart, from runs that aren't among those timed here. Free molecules and solids were relaxed in rev-vdW-DF2 too, in cells and meshes of their own, and each method has one cutoff for them and the slab. Atoms count as bonded within 1.22 times the sum of their covalent radii plus 0.1 Å, and hollows of different stacking aren't told apart.", "search": "The learned potential PET-MAD began 18 scans and 40 guesses with the bonds half made, and refined the lowest, which it also tried at 24 other places. Another learned potential climbed from 32 copies of the lowest tops. DFT tried 4 of the lowest paths, and a lower one may exist. Moves between sites and conformers are taken to be faster than the step. One calculator jumped between all these structures, which is the likely cause of any warning on its trajectory's energy.", "known_errors": ["Against 15 barriers of small molecules on Ru, Rh, Ir and NiAl, derived from measurements (three are those of functionals that match molecular beams, one of them RPBE), the mean absolute error was 0.41 eV (46% of the mean size) in rev-vdW-DF2, 0.50 (55%) in r²SCAN+rVV10, 0.35 (39%) in optB88-vdW and 0.16 (18%) in RPBE. On average rev-vdW-DF2 put the 7 from the gas 0.56 eV (77%) too low, the 5 splittings on the surface 0.29 eV (31%) too low and the 3 recombinations 0.28 eV (22%) too high. In rev-vdW-DF2, 29 differences between them of over 0.2 eV (0.87 on average) were 58% off, and 86% had the right sign. So rev-vdW-DF2 missed our pass mark (0.2 eV and 25%, with differences under 50% off and 85% right in sign). RPBE met it. Trends between faces are barely tested. No measured case had a halogen, a precursor or a large ligand, or was on Mo or a silicide.", "A random 162 steps were searched again on PET-MAD alone, about three times as hard and from another seed. In rev-vdW-DF2 its top was over 0.1 eV lower (about 14% of a typical barrier) in 24, and that much higher in 11. Only 10 of the lower ones were converged saddles that lead to the products, and those were at most 0.5 eV lower.", "As a test of the program alone, VASP made r²SCAN+rVV10 single points on the same structures for 1099 steps of smaller fragments without spin. Its barriers differed from our DFT code's by a mean 0.004 eV (0.6% of their mean size), and by at most 0.03."], "outcome": "The top is a saddle that was converged on DFT's forces, with a negative curvature along its mode. DFT relaxations from its two sides gave the structures before and after it. Those could stop at 0.05 eV/Å, so either may be a shelf and no true minimum.", "top_above_the_reactants_eV": {"rev-vdW-DF2": 0.75, "r²SCAN+rVV10": 0.82, "optB88-vdW": 0.79, "RPBE": 0.82, "range": "0.07 eV, 9% of their mean size (0.07 eV without RPBE)"}, "top_above_the_free_molecule_eV": {"rev-vdW-DF2": -0.56, "r²SCAN+rVV10": -0.63, "optB88-vdW": -0.57, "RPBE": 0.21, "range": "0.84 eV, 171% of their mean size (0.07 eV without RPBE)", "signs": "differ, but only by RPBE's"}, "reaction_energy_eV": {"rev-vdW-DF2": -0.61, "r²SCAN+rVV10": -0.76, "optB88-vdW": -0.59, "RPBE": -0.26, "range": "0.50 eV, 90% of their mean size (0.17 eV without RPBE)", "signs": "agree"}, "rates": {"about": "By transition-state theory, at kT/h over the highest in free energy of the top and the two sides, with no tunnelling, diffusion or count of equivalent paths. Where two fragments meet, a constant is per site, and is to be multiplied by both coverages. The adsorbate's atoms vibrate harmonically on a rigid slab, with imaginary modes and those under 50 cm⁻¹ raised to that, which understates the entropy of what is loosely bound.", "°C": [200, 300, 400], "forward": {"rev-vdW-DF2_zero_point_change_to_the_top_eV": -0.22, "rev-vdW-DF2_prefactor_over_the_top_at_300_°C_per_s": "6.4e+12", "log10_rate_constant_per_s": {"rev-vdW-DF2": [7.1, 8.1, 8.9], "r²SCAN+rVV10": [6.4, 7.6, 8.4], "optB88-vdW": [6.7, 7.9, 8.7], "RPBE": [6.4, 7.5, 8.4], "range": [0.7, 0.6, 0.5], "range_without_RPBE": [0.7, 0.5, 0.5]}}, "backward": {"rev-vdW-DF2_zero_point_change_to_the_top_eV": 0.0, "rev-vdW-DF2_prefactor_over_the_top_at_300_°C_per_s": "3.7e+13", "log10_rate_constant_per_s": {"rev-vdW-DF2": [-1.0, 1.6, 3.4], "r²SCAN+rVV10": [-3.3, -0.3, 1.8], "optB88-vdW": [-1.1, 1.5, 3.3], "RPBE": [2.1, 4.1, 5.6], "range": [5.4, 4.4, 3.8], "range_without_RPBE": [2.3, 1.9, 1.6]}}, "from_the_gas": {"about": "Of an ideal gas that is trapped at every collision, and then either leaves or takes this step, on 15 sites a nm².", "collisions_per_site_and_s_at_10_Pa": [12000.0, 11000.0, 10000.0], "log10_chance_per_collision": {"rev-vdW-DF2": [0.0, 0.0, 0.0], "r²SCAN+rVV10": [0.0, 0.0, 0.0], "optB88-vdW": [0.0, 0.0, 0.0], "RPBE": [-4.2, -4.0, -3.7], "range": [4.2, 4.0, 3.7], "range_without_RPBE": [0.0, 0.0, 0.0]}}}, "in_rev-vdW-DF2": {"apart": {"HN(CH3)2*": "N to 1 Mo", "N(CH3)2*": "N to 2 Mo", "H*": "H to 2 Mo"}, "along_the_path": {"before": {"eV_against_the_top_on_the_structures_mesh": -0.71, "parting_N5–H6_Å": 1.03, "bonded": "N to 1 Mo"}, "top": {"eV_against_the_top_on_the_structures_mesh": 0.0, "parting_N5–H6_Å": 1.43, "bonded": "N to 1 Mo; H to 2 Mo"}, "after": {"eV_against_the_top_on_the_structures_mesh": -0.85, "parting_N5–H6_Å": 3.15, "bonded": "N to 1 Mo; H to 3 Mo"}}, "at_the_top": {"bonds_to_the_slab_Å": {"N5–Mo(s)": [2.09], "H6–Mo(s)": [1.94, 2.13]}, "own_bonds_Å": {"C1–N5": 1.46, "N5–C7": 1.46}, "bader_charge_e": -0.34, "bader_charges_e": {"C1": 0.32, "N5": -1.02, "C7": 0.32}, "work_function_eV": {"clean": 4.27, "with_it": 3.82}, "d_band_centre_of_the_bonded_atoms_when_clean_eV": -0.15, "largest_move_of_a_slab_atom_Å": 0.18, "wavenumbers_cm-1": "1127i 45 61 80 153 162 174 252 377 486 793 907 1021 1064 1089 1143 1210 1290 1376 1398 1414 1420 1431 1437 2869 2872 2951 2954 3002 3005", "structure_Å": "C1 0.00 0.00 2.97; H2 0.48 0.50 3.82; H3 0.77 -0.48 2.35; H4 -0.68 -0.79 3.36; N5 -0.73 0.98 2.18; H6 -1.42 0.19 1.21; C7 -1.83 1.60 2.92; H8 -2.40 2.27 2.27; H9 -1.42 2.18 3.77; H10 -2.51 0.83 3.33; Mo(s) -0.27 1.37 0.17; Mo(s) -1.94 -0.59 -0.71"}}, "notes": ["No barrier was sought between the gas and its adsorbed state."], "run_times": ["a search for a fragment's poses with the learned potential PET-MAD (94 atoms): 456 s on 16 vCPUs (Intel Xeon).", "a search for a step's saddles with the learned potential PET-MAD (94 atoms): 1,607 s on 16 vCPUs (AMD EPYC).", "rev-vdW-DF2 search for a saddle and its ends in our DFT code, with the learned potential PET-MAD choosing the steps, 2 runs (94 atoms): 1,298 to 3,124 s each on 16 vCPUs (AMD EPYC, Intel Xeon).", "rev-vdW-DF2 relaxation of a slab in our DFT code (84 atoms): 71 s on 16 vCPUs (Intel Xeon).", "rev-vdW-DF2 single point on a slab in our DFT code, with a search for lower electronic states, 3 runs (84 to 94 atoms): 73 to 872 s each on 16 vCPUs (AMD EPYC, Intel Xeon).", "r²SCAN+rVV10 single point on a slab in our DFT code, with a search for lower electronic states, 2 runs (84 to 94 atoms): 220 to 518 s each on 16 vCPUs (AMD EPYC, Intel Xeon).", "optB88-vdW single point on a slab in our DFT code, with a search for lower electronic states, 2 runs (84 to 94 atoms): 70 to 172 s each on 16 vCPUs (AMD EPYC, Intel Xeon).", "RPBE single point on a slab in our DFT code, with a search for lower electronic states, 2 runs (84 to 94 atoms): 80 to 363 s each on 16 vCPUs (AMD EPYC, Intel Xeon).", "searches for saddles and their ends with a learned potential, and not DFT (94 atoms): 21 s on one shared H100.", "rev-vdW-DF2 force constants of an adsorbate by finite differences in our DFT code, 2 runs (94 atoms): 918 to 2,191 s each on 16 vCPUs (Intel Xeon)."]}